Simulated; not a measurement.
{"formula": "ScMn2Al", "space_group": "P4mm", "property": "optical response and colour of a metal", "method": {"name": "r²SCAN", "program": "dft", "known_error": "In our tests on 21 metals, its reflectance near 633 nm missed the measured one by 4 percentage points in the median, but by 19 to 28 in copper, TiN and AuAl₂, and in an earlier test by 38 in VN."}, "notes": ["The spectrum is that of independent particles, without local fields or spin–orbit coupling. The free electrons' damping isn't calculated, but taken as 0.1 eV. The transitions between bands are smeared by 0.1 eV, and their lifetimes, which would smooth peaks and dips, are left out.", "A reflectance is a flat surface's at normal incidence, and the colour is that of its mirror reflection in daylight. They and ε are means over polarisations. The film is free-standing and has that mean ε, and the sunlight is AM1.5G. The sphere is far smaller than the wavelength, and a value for a range is a mean over photon energy.", "These are the figures of the magnetic order that is given, and can change much with that order. The plasma energy and colour can be far off if the moments are false.", "The lowest plasmon is taken as the first energy at which ε₁ rises through zero with an ε₂ under 2, or under 5 if that zero is sharp. The strongest peak of energy loss can lie far higher. Over 8 eV ε₁ often grazes zero, so the plasmon can be many eV wide, and another zero could have counted. Its energy hasn't been tested against measurement.", "The remaining notes are on the crystal's structure and ground state.", "r²SCAN can give a metal moments that are too large, or that the real one lacks, and can choose the wrong order.", "r²SCAN's large moments on Mn made several metals' volumes over 5% too large in our tests."], "values": {"unscreened_plasma_energy_of_free_electrons_eV": 3.05, "least_unscreened_plasma_energy_over_polarisations_eV": 0.62, "polarisation_of_plasmon_and_onset": "across c", "lowest_plasmon_eV": 14.74, "interband_onset_eV": null, "reflectance_percent": {"450 nm": 48, "550 nm": 60, "633 nm": 59, "650 nm": 59}, "permittivity_at_633_nm": {"ε1": -2.1, "ε2": 25}, "interband_ε2": {"0.5 eV": 53, "0.75 eV": 37, "1 eV": 39, "1.25 eV": 30, "1.5 eV": 28, "2 eV": 24, "3 eV": 11, "5 eV": 8.6}, "plasmonic_quality_−ε1/ε2_at_633_nm": 0.08, "colour_CIELAB": {"L*": 81, "a*": -4, "b*": 10, "C*": 11}, "sunlight_absorbed_by_an_opaque_piece_percent": 42, "daylight_through_a_10_nm_film_percent": 22, "width_of_hyperbolic_range_eV": 0.0, "absorption_of_a_small_sphere_in_water_um2_per_um3": {"400 to 700 nm": 18, "700 to 1350 nm": 4.5}, "mean_interband_ε2_from_800_to_2500_nm": 36}, "structure": {"cell": {"a": 3.063, "c": 7.1}, "sites": [["Sc", "1a", 0, 0, 0], ["Mn", "1a", 0, 0, 0.4737], ["Mn", "1b", 0.5, 0.5, 0.2713], ["Al", "1b", 0.5, 0.5, 0.6997]], "relaxed_in": "r²SCAN", "starting_structure": "a calculated one from the Alexandria database"}, "ground_state": {"method": "r²SCAN", "program": "dft", "energy_above_hull_meV_per_atom": 81, "magnetic_order": "antiferromagnetic"}, "notes_on_the_results": {"notes": ["The free electrons' plasma energy is 3.05 eV (3.7 across c and 0.6 along c). The plasmon is given for light polarised across c, where the crystal conducts best. That polarisation's ε₁ first rises through zero at 0.81 eV, but with an ε₂ of 33 that is too damped to count as a plasmon. The lowest zero that is sharp, or has little loss, is the plasmon at 14.74 eV.", "Up to 8 eV, the mean ε₂ of the transitions between bands has a local peak of 53 at 0.5 eV. For light polarised across c, the ε₂ of the transitions between bands is already over 1 at 0.3 eV, the lowest energy that is looked at, so no onset is given. A clear window, in which it stays under 1 just above the plasmon, is looked for only where the plasmon lies under 5 eV.", "At 633 nm, by axis, ε is 0.58 + 24i across c and −7.3 + 26i along c. Depending on the polarisation, it reflects 56% across c and 63% along c, a contrast of 7 points.", "The absorption of a small sphere of it in water has no strong, clear peak between 0.5 and 5 eV, but rises to 60 μm² per μm³ by 5 eV. The sphere's plasmon needs ε₁ near −3.5 and a small ε₂.", "From 3.57 eV to 4.27 eV, ε₁ is negative for one polarisation and positive for another, and that is the widest of several such stretches. But to count as hyperbolic it has to be larger in size than ε₂ in both, and no such range is 0.05 eV wide. Within that stretch it comes nearest at 4.08 eV, where ε is −1.3 + 11i across c and 1.2 + 10i along c."]}, "run_times": {"this_property": ["r²SCAN single point with independent-particle optics (8 atoms, 676 k-points, 338-point k-mesh for the optics, 117 bands, k·p interpolation between the k-points, spin-polarised): 3.1 min on 4 vCPUs (Intel Xeon)."]}}